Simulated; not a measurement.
{"formula": "Pt5Ge", "space_group": "C2/m", "property": "orbital make-up of the electronic states", "method": {"name": "r²SCAN, with Löwdin's projections of the states", "program": "our DFT code", "known_error": "In our tests on 61 crystals, our DFT code and VASP agreed within 0.05 eV on a centre and 1 point on a share nine times in ten, but another choice of orbitals often changes a share by 10 to 60% of itself, and typically moves a centre by 0.1 eV, or by 0.3 for an early metal's d and 0.7 for a metal's p."}, "notes": ["Our DFT code projects the states on free atoms' orbitals, made orthogonal by Löwdin's method, and our own script averages over energy, so counts and shares are approximate.", "A shell's centre is the mean energy of the middle 80% of its filled states, over all its element's atoms, and its marks are the means around their 10% and 90% points. Its count includes its share of the bonds, so a formally empty shell has one too.", "Energies are from the Fermi level, and states are counted down to −12 eV, or −17 for Ge 4s and Ge 4p. A shell may have gaps between its marks, so its centre is a mean and needn't be a level. Weight in a distant band can pull a mark far out, and the centre too.", "Densities of states are of both spins, and are converged to about 5%, except beside narrow peaks and in dips. Those at the Fermi level are averaged over about 0.1 eV, so beside a steep edge they take in its tail.", "The rest of the states lies in shells that aren't named, such as most elements' outer s, or in no orbital, as between the atoms. Most metals' empty p shells aren't projected on, so their neighbours' counts and shares take in part of that weight.", "These states are calculated without spin–orbit coupling, which would split Pt 5d."], "structure": {"cell": {"a": 4.386, "b": 9.755, "c": 4.431, "beta": 103.19}, "sites": [["Pt", "2a", 0, 0, 0], ["Pt", "4g", 0, 0.3352, 0], ["Pt", "4h", 0, 0.1563, 0.5], ["Ge", "2d", 0, 0.5, 0.5]], "relaxed_in": "r²SCAN", "starting_structure": "a calculated one from the Alexandria database"}, "values": {"filled_shells": {"Pt 5d": {"electrons_per_atom": 9.0, "centre_eV": -3.37, "lower_mark_eV": -6.0, "upper_mark_eV": -1.0}, "Ge 4s": {"electrons_per_atom": 1.5, "centre_eV": -9.36, "lower_mark_eV": -11.3, "upper_mark_eV": -1.9}, "Ge 4p": {"electrons_per_atom": 2.7, "centre_eV": -5.2, "lower_mark_eV": -7.7, "upper_mark_eV": -1.6}}, "states_at_the_fermi_level_per_eV_per_atom": 0.7, "mean_states_per_eV_per_atom_in_ranges_from_the_fermi_level": {"−1.5 to 0 eV": 1.14, "−0.3 to 0 eV": 0.72, "0 to 0.3 eV": 0.53, "0 to 1.5 eV": 0.44}, "shares_at_the_fermi_level_percent": {"Pt 5d": 84, "Ge 4p": 4, "Ge 4s": 3, "the rest": 9}, "states_at_the_fermi_level_per_eV_per_atom_of_its_element": {"Pt 5d": 0.7, "Ge 4s": 0.13, "Ge 4p": 0.15}}, "ground_state": {"method": "r²SCAN", "program": "our DFT code", "energy_above_hull_meV_per_atom": 81, "magnetic_order": "none"}, "notes_on_the_results": {"notes": ["Within 1.5 eV of the Fermi level the density of states, per eV and atom and averaged over about 0.1 eV, is highest (2.11) at −1.35 eV. It stays above half of that from −2.83 to −0.88 eV, which reaches beyond those 1.5 eV. Within 1.5 eV of the Fermi level it is lowest (0.34) at +1.20 eV.", "The remaining notes are on the crystal's structure and ground state.", "Another structure of this formula, one built by analogy with a form of Pd₅Ge, in space group C2/m too but with its atoms arranged differently, lies 64 meV per atom below the crystal."]}, "run_times": {"this_property": ["Our DFT code, r²SCAN single point with density of states (6 atoms, 648 k-points, 4,335-point k-mesh for the density of states): 31 s on 16 vCPUs (AMD EPYC)."]}}